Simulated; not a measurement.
{"formula": "C24H22K2O12P4", "space_group": "P-1", "property": "orbital make-up of the electronic states", "method": {"name": "r²SCAN+rVV10, with Löwdin's projections of the states", "program": "our DFT code", "known_error": "In our tests on 61 crystals, our DFT code and VASP agreed within 0.05 eV on a centre and 1 point on a share nine times in ten, but another choice of orbitals often changes a share by 10 to 60% of itself, and typically moves a centre by 0.1 eV, or by 0.3 for an early metal's d and 0.7 for a metal's p."}, "notes": ["Our DFT code projects the states on free atoms' orbitals, made orthogonal by Löwdin's method, and our own script averages over energy, so counts and shares are approximate.", "A shell's centre is the mean energy of the middle 80% of its filled states, over all its element's atoms, and its marks are the means around their 10% and 90% points. Its count includes its share of the bonds, so a formally empty shell has one too.", "What a shell has below the lowest energy that is counted, as in the 2s bands of N, O and F, is left out, so its count can be short.", "Energies are from the valence-band top, and states are counted down to −12 eV, or −17 for K 3p. A shell may have gaps between its marks, so its centre is a mean and needn't be a level. Weight in a distant band can pull a mark far out, and the centre too.", "The shares of the highest filled and the lowest empty state are means over any states that are degenerate with them. Those within 0.3 eV can differ, since a flatter band nearby can outweigh that state.", "The rest of the states lies in shells that aren't named, such as most elements' outer s, or in no orbital, as between the atoms. Most metals' empty p shells aren't projected on, so their neighbours' counts and shares take in part of that weight.", "The remaining notes are on the crystal's structure and ground state.", "The gap in r²SCAN+rVV10 is typically 20 to 30% too narrow, by our tests."], "structure": {"cell": {"a": 5.765, "b": 7.653, "c": 14.987, "alpha": 78.55, "beta": 88.96, "gamma": 86.38}, "sites": [["K", "2i", 0.2286, 0.2968, 0.0004], ["H", "2i", 0.0023, 0.0421, 0.6868], ["H", "2i", 0.0699, 0.9092, 0.1183], ["H", "2i", 0.0961, 0.5081, 0.7635], ["H", "2i", 0.1228, 0.1171, 0.5281], ["H", "2i", 0.2369, 0.5879, 0.6084], ["H", "2i", 0.2192, 0.1736, 0.4026], ["H", "2i", 0.3488, 0.6494, 0.4846], ["H", "2i", 0.3377, 0.2409, 0.2445], ["H", "2i", 0.4313, 0.5778, 0.8812], ["H", "2i", 0.4506, 0.0525, 0.8787], ["H", "2i", 0.4888, 0.7266, 0.3283], ["C", "2i", 0.0029, 0.5254, 0.291], ["C", "2i", 0.0436, 0.5232, 0.4525], ["C", "2i", 0.0771, 0.5194, 0.6202], ["C", "2i", 0.1729, 0.9947, 0.6668], ["C", "2i", 0.2082, 0.6137, 0.2711], ["C", "2i", 0.2489, 0.6125, 0.4315], ["C", "2i", 0.2427, 0.0365, 0.5764], ["C", "2i", 0.33, 0.657, 0.3425], ["C", "2i", 0.3216, 0.8934, 0.7323], ["C", "2i", 0.3905, 0.1245, 0.385], ["C", "2i", 0.458, 0.1647, 0.2945], ["C", "2i", 0.4624, 0.9776, 0.5482], ["P", "2i", 0.2354, 0.8415, 0.8494], ["P", "2i", 0.3101, 0.6696, 0.1556], ["O", "2i", -0.0106, 0.9083, 0.8611], ["O", "2i", 0.1085, 0.7892, 0.0999], ["O", "2i", 0.2599, 0.6347, 0.8836], ["O", "2i", 0.34, 0.5032, 0.1147], ["O", "2i", 0.4194, 0.916, 0.9046], ["O", "2i", 0.4695, 0.2326, 0.8464]], "relaxed_in": "r²SCAN+rVV10", "starting_structure": "a measured one from the Crystallography Open Database"}, "values": {"filled_shells": {"K 3p": {"electrons_per_atom": 6.0, "centre_eV": -11.56, "lower_mark_eV": -11.6, "upper_mark_eV": -11.4}, "H 1s": {"electrons_per_atom": 0.6, "centre_eV": -5.98, "lower_mark_eV": -9.8, "upper_mark_eV": -2.7}, "C 2p": {"electrons_per_atom": 2.9, "centre_eV": -4.35, "lower_mark_eV": -9.2, "upper_mark_eV": -0.8}, "P 3p": {"electrons_per_atom": 1.3, "centre_eV": -5.99, "lower_mark_eV": -9.2, "upper_mark_eV": -3.1}, "O 2p": {"electrons_per_atom": 5.0, "centre_eV": -3.55, "lower_mark_eV": -8.0, "upper_mark_eV": -1.5}}, "shares_within_0.3_eV_of_the_valence_band_top_percent": {"C 2p": 91, "O 2p": 8, "the rest": 1}, "shares_within_0.3_eV_of_the_conduction_band_bottom_percent": {"C 2p": 89, "O 2p": 3, "P 3p": 3, "the rest": 5}, "shares_of_the_highest_filled_state_percent": {"C 2p": 91, "O 2p": 8, "the rest": 1}, "shares_of_the_lowest_empty_state_percent": {"C 2p": 89, "O 2p": 3, "P 3p": 3, "the rest": 5}}, "ground_state": {"method": "r²SCAN+rVV10", "program": "our DFT code", "energy_above_hull_meV_per_atom": 110, "magnetic_order": "none"}, "notes_on_the_results": {"notes": ["The highest energy at which K 3p holds most of the states is −11.45 eV, and the next band begins 0.25 eV above that."]}, "run_times": {"this_property": ["Our DFT code, r²SCAN+rVV10 single point with density of states (64 atoms, 60 k-points, 320-point k-mesh for the density of states): 3.6 min on 16 vCPUs (AMD EPYC)."]}}